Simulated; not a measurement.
{"material": "Hf0.5Zr0.5O2 with Ce on 12.5% of the cation sites, as a (001) film at -2% biaxial strain", "series": ["Hf0.5Zr0.5O2 with n Ce on cation sites, in a cell of 32 formula units, as a (001) film at -2% strain: the number n changes", "Hf0.5Zr0.5O2 with 4 X on cation sites, in a cell of 32 formula units, as a (001) film at -2% strain: the element X changes", "Hf0.5Zr0.5O2 with 4 Ce on cation sites, in a cell of 32 formula units, as a (001) film: the strain changes", "Fluorite oxides with 4 Ce on cation sites, in a cell of 32 formula units, as a (001) film at -2% strain: the host changes"], "method": "Plane-wave PAW DFT in our DFT code, with static nuclei, in a neutral periodic cell of 32 formula units, Hf14Zr14Ce4O64. Structures were searched with the learned potential PET-MAD, which also proposed the steps, and relaxed on r²SCAN+rVV10's forces at the k-point (¼, ¼, ¼). Values in r²SCAN, PBEsol and LDA are each relaxed again in that functional, on its own lattice, and HSE06's are single points on the r²SCAN+rVV10 structures. Energies, gaps and charges are taken on four k-points that include Γ, after a search for lower electronic states, which also tries spin in the main method, and in the others if the gap is narrow. A gap is between the last filled and the first empty level there, a defect's included. The smooth cutoff is centred at 570 eV, or 510 eV in HSE06. The film is a bulk cell with no surfaces, whose plane is held at this strain from the same composition's stress-free polar phase (positive is tensile). It can stretch and shear out of that plane. The polar phase's long axis is a, its polar and spacer layers alternate along b, and its polar axis is c. Space groups are those of the pure oxides. The starting state was tested for a plateau by relaxing its atoms further, towards 0.001 eV/Å, and then its cell if they moved, and any fall of over 0.5 meV per formula unit was kept. The reversed states and any minimum on a route weren't tested so. The cations are in one fixed quasi-random arrangement. Coordinations are Hoppe's effective ones, with their weighted bond lengths. The dopants' and vacancies' sites aren't searched again in the reversed state, so it can differ in energy. Uniform reversal is a climbing elastic band on which the rows of anions along c are held in step, as is the ions' net shift along a and b. The atoms are otherwise free. A barrier is its top over the starting state. That top wasn't tested for a second unstable direction, so a lower way may lie beside it. The polarisation is half the charge that a reversal moves along c, by Berry phases. Those phases, and the images' and the reversed state's energies, are at (¼, ¼, ¼). The steepest slope is the field along c at which the band's own path would run downhill throughout. Nothing is relaxed in a field, so it only estimates the intrinsic coercive field. Real films switch by nuclei and moving walls, at lower fields. The free path holds no atoms, and its barrier depends on the cell's size. It was searched with PET-MAD, on which its way between the saddles rests. The other methods have only the saddle that is highest in the main one.", "known_errors": ["The checks against measurements give mean differences, for r²SCAN+rVV10 unless another method is named. Our marks were set beforehand. A value's is in brackets, and changes between compositions or stresses have to be within 50% of their size, with 80% going the right way.", "The polarisation by the tetragonal route, against spontaneous ones inferred from Y-doped HfO2 films: 12% off on 3 values (mark 20%). This met our marks.", "That polarisation, against √3 times the remanent one of (111) HfO2 films with Ce, Y or Zr: 2.1 times as large on 5 values (mark 20%); the changes are 46% off; 2 of 2 go the right way. This missed our marks. A remanent value counts only the part of a film that is polar and switches.", "The steepest slope of a uniform reversal's energy against its polarisation, on the route where it's least, against the coercive fields along c of (111) HfO2 films with Ce, Y or Zr: 7.7 times as large on 5 values (mark 50%). This missed our marks. Films switch by nuclei and moving walls.", "Barriers have no measured values. Other dopants weren't checked, nor the effects of vacancies or strain.", "VASP's r²SCAN+rVV10 differs by 4% on 22 barriers (of 74 meV per formula unit on average).", "In undoped crystals, on 24 barriers (of 106 meV per formula unit on average), the differences from the RPA are 5% for r²SCAN+rVV10, 7% for r²SCAN, 5% for PBEsol, 9% for LDA and 12% for HSE06.", "The free path is searched twice, the second time harder, and the lower sound one is kept. ", "Our DFT code warns that the Berry phases' mesh is coarse, but 2×2×4 k-points changed 15 polarisations by 0.3% at most.", "Another quasi-random arrangement of the dopants changed 48 uniform barriers by 11% on average, and 37 meV per formula unit at most."], "starting_state": {"r²SCAN+rVV10": {"a_b_c_A": [5.183, 4.991, 5.197], "angles_deg": [89.5, 90.0, 90.0], "volume_per_cation_site_A3": 33.61, "by_element": {"Ce": {"coordination": 6.8, "bond_A": 2.256, "bader_charge_e": 2.41}, "Hf": {"coordination": 6.8, "bond_A": 2.122, "bader_charge_e": 2.73}, "Zr": {"coordination": 6.8, "bond_A": 2.133, "bader_charge_e": 2.68}, "O": {"coordination": 3.4, "bond_A": 2.137, "bader_charge_e": -1.33}}, "mean_anion_shifts_from_fluorite_A": {"tetragonal_along_a": 0.327, "polar_along_c": 0.276, "antipolar_along_c": 0.278}, "mean_stress_in_the_plane_GPa": -9.3}, "gap_eV": {"r²SCAN+rVV10": 2.4, "HSE06": 4.0}}, "uniform_reversal": {"by the tetragonal structure": {"motion": "The threefold oxygens go back through their fluorite sites, and the same layers end polar.", "barrier_meV_per_formula_unit": {"r²SCAN+rVV10": 40.6, "r²SCAN": 41.1, "PBEsol": 34.4, "HSE06": 37.1}, "polarisation_uC_per_cm2": {"r²SCAN+rVV10": 53.6, "r²SCAN": 52.2, "PBEsol": 53.3, "LDA": 53.8}, "steepest_slope_as_a_field_there_and_back_MV_per_cm": {"r²SCAN+rVV10": [10.7, 9.7], "r²SCAN": [10.6, 9.6], "PBEsol": [9.4, 8.4], "LDA": [13.3, 12.9]}, "reversed_state's_energy_meV_per_formula_unit": {"r²SCAN+rVV10": 4.9, "r²SCAN": 4.7, "PBEsol": 4.9, "LDA": 5.4}, "r²SCAN+rVV10": {"tetragonal_minimum": "yes", "anions'_mean_travel_against_the_cations_A": 0.556, "effective_charge_of_an_anion_over_that_travel_e": -2.02, "images": {"charge_switched_uC_per_cm2": [0.0, 6.7, 13.6, 20.9, 27.6, 40.2, 53.2, 66.5, 79.2, 85.8, 93.2, 100.2, 107.1], "energy_meV_per_formula_unit": [0.0, 6.9, 22.0, 35.0, 38.9, 29.5, 20.4, 30.1, 40.3, 37.0, 25.2, 11.3, 4.9], "largest_force_left_eV_per_A": 0.03}}, "top": {"r²SCAN+rVV10": {"a_b_c_A": [5.183, 4.991, 5.189], "angles_deg": [90.8, 90.1, 90.0], "volume_per_cation_site_A3": 33.56, "by_element": {"Ce": {"coordination": 7.3, "bond_A": 2.273, "bader_charge_e": 2.41}, "Hf": {"coordination": 6.5, "bond_A": 2.115, "bader_charge_e": 2.73}, "Zr": {"coordination": 6.7, "bond_A": 2.139, "bader_charge_e": 2.69}, "O": {"coordination": 3.3, "bond_A": 2.141, "bader_charge_e": -1.34}}, "mean_anion_shifts_from_fluorite_A": {"tetragonal_along_a": 0.262, "polar_along_c": -0.125, "antipolar_along_c": -0.098}, "mean_stress_in_the_plane_GPa": -9.4}, "gap_eV": {"r²SCAN+rVV10": 2.55, "HSE06": 4.08}}}, "with the layers changing roles": {"motion": "The spacer layers turn polar as the polar ones turn into spacers. Halfway is the Pbcn structure, or the tetragonal one where the antipolar shift vanishes.", "barrier_meV_per_formula_unit": {"r²SCAN+rVV10": 40.0, "r²SCAN": 40.9, "PBEsol": 32.7, "LDA": 25.6, "HSE06": 35.8}, "polarisation_uC_per_cm2": {"r²SCAN+rVV10": 53.5, "r²SCAN": 52.0, "PBEsol": 52.9, "LDA": 53.0}, "steepest_slope_as_a_field_there_and_back_MV_per_cm": {"r²SCAN+rVV10": [10.7, 9.1], "r²SCAN": [10.5, 9.0], "PBEsol": [9.5, 7.8], "LDA": [8.4, 6.5]}, "reversed_state's_energy_meV_per_formula_unit": {"r²SCAN+rVV10": 6.9, "r²SCAN": 6.7, "PBEsol": 6.4, "LDA": 6.9}, "antipolar_shift_near_halfway_A": {"r²SCAN+rVV10": 0.01, "r²SCAN": 0.01, "PBEsol": 0.0, "LDA": 0.01}, "r²SCAN+rVV10": {"anions'_mean_travel_against_the_cations_A": 0.556, "effective_charge_of_an_anion_over_that_travel_e": -2.02, "images": {"charge_switched_uC_per_cm2": [0.0, 8.4, 15.3, 22.0, 28.1, 38.6, 52.4, 65.9, 74.2, 79.6, 89.6, 97.8, 107.0], "energy_meV_per_formula_unit": [0.0, 10.0, 25.1, 36.0, 39.0, 32.7, 24.2, 30.6, 38.1, 40.0, 31.8, 16.8, 6.9], "largest_force_left_eV_per_A": 0.03}}, "top": {"r²SCAN+rVV10": {"a_b_c_A": [5.183, 4.991, 5.187], "angles_deg": [89.5, 89.9, 90.0], "volume_per_cation_site_A3": 33.54, "by_element": {"Ce": {"coordination": 7.3, "bond_A": 2.27, "bader_charge_e": 2.41}, "Hf": {"coordination": 6.5, "bond_A": 2.119, "bader_charge_e": 2.73}, "Zr": {"coordination": 6.6, "bond_A": 2.135, "bader_charge_e": 2.69}, "O": {"coordination": 3.3, "bond_A": 2.141, "bader_charge_e": -1.34}}, "mean_anion_shifts_from_fluorite_A": {"tetragonal_along_a": 0.266, "polar_along_c": -0.127, "antipolar_along_c": 0.096}, "mean_stress_in_the_plane_GPa": -9.5}, "gap_eV": {"r²SCAN+rVV10": 2.55, "HSE06": 4.11}}}, "across the cation planes": {"motion": "The threefold oxygens go on through a plane of cations, by the Pbcm structure. That moves charge the opposite way to the other two routes.", "barrier_meV_per_formula_unit": {"r²SCAN+rVV10": 131.7, "r²SCAN": 142.5, "HSE06": 156.9}, "polarisation_uC_per_cm2": {"r²SCAN+rVV10": 70.6, "r²SCAN": 71.3, "PBEsol": 71.2, "LDA": 72.7}, "steepest_slope_as_a_field_there_and_back_MV_per_cm": {"r²SCAN+rVV10": [15.8, 15.1], "r²SCAN": [15.8, 16.0]}, "reversed_state's_energy_meV_per_formula_unit": {"r²SCAN+rVV10": -0.1, "r²SCAN": 0.0, "PBEsol": 0.1, "LDA": 0.1}, "no_field": "In PBEsol and LDA the band takes another way, or is too irregular for one.", "r²SCAN+rVV10": {"anions'_mean_travel_against_the_cations_A": 0.745, "effective_charge_of_an_anion_over_that_travel_e": -1.99, "images": {"charge_switched_uC_per_cm2": [0.0, 8.3, 19.3, 32.6, 46.8, 61.6, 85.5, 105.6, 121.4, 132.9, 141.1], "energy_meV_per_formula_unit": [0.0, 8.5, 36.4, 79.8, 118.3, 131.7, 124.0, 87.1, 38.4, 8.4, -0.1], "largest_force_left_eV_per_A": 0.06}}, "top": {"r²SCAN+rVV10": {"a_b_c_A": [5.183, 4.991, 5.148], "angles_deg": [89.7, 90.0, 90.0], "volume_per_cation_site_A3": 33.29, "by_element": {"Ce": {"coordination": 6.5, "bond_A": 2.258, "bader_charge_e": 2.4}, "Hf": {"coordination": 6.3, "bond_A": 2.108, "bader_charge_e": 2.71}, "Zr": {"coordination": 6.2, "bond_A": 2.125, "bader_charge_e": 2.67}, "O": {"coordination": 3.1, "bond_A": 2.119, "bader_charge_e": -1.33}}, "mean_anion_shifts_from_fluorite_A": {"tetragonal_along_a": 0.389, "polar_along_c": 0.599, "antipolar_along_c": 0.606}, "mean_stress_in_the_plane_GPa": -5.7}, "gap_eV": {"r²SCAN+rVV10": 2.28, "HSE06": 3.89}}}}, "easiest_uniform_route": {"r²SCAN+rVV10": "with the layers changing roles or by the tetragonal structure (within 2 meV)", "r²SCAN": "with the layers changing roles or by the tetragonal structure (within 2 meV)", "HSE06": "with the layers changing roles or by the tetragonal structure (within 2 meV)"}, "lowest_free_path_found": {"search": "PET-MAD relaxed 14 paths, towards 3 reversed states. The one that was kept, by its r²SCAN+rVV10 top, began as the route with the layers changing roles, taken as a moving front. It has 2 high summits in PET-MAD, of which r²SCAN+rVV10 refined 1.", "barrier_meV_per_formula_unit": {"r²SCAN+rVV10": 33.2, "r²SCAN": 35.5, "PBEsol": 27.0, "LDA": 18.5, "HSE06": 31.8}, "r²SCAN+rVV10": {"barrier_eV_per_cell": 1.06, "barrier_over_the_lowest_uniform_one": 0.83, "rows_of_oxygen_at_the_top": {"under a fifth of the way": 2, "on their way": 6, "over four fifths of the way": 8}}, "top": {"r²SCAN+rVV10": {"a_b_c_A": [5.183, 4.991, 5.187], "angles_deg": [88.5, 90.0, 90.0], "volume_per_cation_site_A3": 33.53, "by_element": {"Ce": {"coordination": 7.4, "bond_A": 2.279, "bader_charge_e": 2.41}, "Hf": {"coordination": 6.6, "bond_A": 2.119, "bader_charge_e": 2.73}, "Zr": {"coordination": 6.7, "bond_A": 2.142, "bader_charge_e": 2.69}, "O": {"coordination": 3.3, "bond_A": 2.145, "bader_charge_e": -1.34}}, "mean_anion_shifts_from_fluorite_A": {"tetragonal_along_a": 0.258, "polar_along_c": -0.119, "antipolar_along_c": 0.089}, "mean_stress_in_the_plane_GPa": -8.9}, "gap_eV": {"r²SCAN+rVV10": 2.5, "HSE06": 4.03}}}, "changes": {"from": "Hf0.5Zr0.5O2 with Ce on 12.5% of the cation sites, as a (001) film at 0% biaxial strain", "the barrier to uniform reversal by the tetragonal structure, in meV per formula unit": {"r²SCAN+rVV10": -1.7, "r²SCAN": -2.5, "PBEsol": -3.9, "HSE06": -4.1, "methods_agree_on_the_sign": "no"}, "the barrier to uniform reversal with the layers changing roles, in meV per formula unit": {"r²SCAN+rVV10": -1.5, "r²SCAN": -1.1, "PBEsol": -4.9, "LDA": -7.1, "HSE06": -4.3, "methods_agree_on_the_sign": "too close to tell"}, "the barrier to uniform reversal across the cation planes, in meV per formula unit": {"r²SCAN+rVV10": -15.7, "r²SCAN": -17.9, "HSE06": -22.4, "methods_agree_on_the_sign": "yes among these, but there is no value in PBEsol and LDA"}, "the barrier on the lowest free path found, in meV per formula unit": {"r²SCAN+rVV10": -5.2, "r²SCAN": -1.5, "PBEsol": -7.5, "LDA": -9.6, "HSE06": -6.9, "methods_agree_on_the_sign": "too close to tell"}, "the polarisation that reverses by the tetragonal structure, in μC/cm²": {"r²SCAN+rVV10": 5.4, "r²SCAN": 6.0, "PBEsol": 5.0, "LDA": 4.0, "methods_agree_on_the_sign": "yes"}, "the polarisation that reverses across the cation planes, in μC/cm²": {"r²SCAN+rVV10": -0.4, "r²SCAN": -1.1, "PBEsol": -0.2, "LDA": 0.9, "methods_agree_on_the_sign": "no"}}, "r²SCAN+rVV10_structure_at_the_top_with_the_layers_changing_roles": {"cell_A": [[10.366, 0.0, 0.0], [0.0, 9.982, 0.0], [0.018, 0.083, 10.373]], "fractional_positions": {"Ce": "0.0009 0.9990 0.0210; 0.2432 0.5015 0.2681; 0.5047 0.4998 0.5200; 0.4959 0.7527 0.7747", "Hf": "0.0087 0.0006 0.5279; 0.9935 0.2603 0.7759; 0.0097 0.4977 0.5293; 0.9876 0.7587 0.2801; 0.2585 0.2531 0.5256; 0.2530 0.7573 0.5275; 0.4923 0.2479 0.2704; 0.4935 0.2556 0.7769; 0.5081 0.4931 0.0306; 0.4923 0.7609 0.2774; 0.7426 0.9991 0.7765; 0.7573 0.2555 0.0298; 0.7618 0.2602 0.5315; 0.7553 0.7483 0.0275", "Zr": "0.9903 0.2578 0.2807; 0.0018 0.5015 0.0223; 0.9933 0.7495 0.7699; 0.2413 0.9978 0.2774; 0.2435 0.9979 0.7748; 0.2566 0.2528 0.0193; 0.2438 0.5003 0.7745; 0.2599 0.7607 0.0283; 0.5105 0.9963 0.0274; 0.5068 0.0031 0.5224; 0.7459 0.0035 0.2766; 0.7464 0.5004 0.2763; 0.7419 0.4953 0.7812; 0.7590 0.7620 0.5262", "O": "0.1610 0.1162 0.1307; 0.0846 0.1105 0.3753; 0.1664 0.1068 0.6201; 0.0974 0.1178 0.8683; 0.1009 0.3661 0.1446; 0.1365 0.3643 0.4064; 0.1081 0.3672 0.6499; 0.1436 0.3680 0.8968; 0.1531 0.6141 0.1131; 0.0882 0.6207 0.3855; 0.1514 0.6156 0.6300; 0.0849 0.6055 0.8693; 0.1114 0.8623 0.1554; 0.1424 0.8705 0.4017; 0.1061 0.8681 0.6472; 0.1425 0.8628 0.8935; 0.4088 0.1352 0.1289; 0.3382 0.1369 0.3811; 0.4169 0.1441 0.6268; 0.3402 0.1463 0.8723; 0.3617 0.3779 0.1370; 0.3908 0.3733 0.3911; 0.3532 0.3785 0.6501; 0.3979 0.3903 0.8933; 0.4098 0.6374 0.1333; 0.3486 0.6447 0.3874; 0.3882 0.6351 0.6355; 0.3352 0.6392 0.8862; 0.3593 0.8832 0.1546; 0.3936 0.8862 0.3999; 0.3548 0.8888 0.6439; 0.3859 0.8943 0.9055; 0.6574 0.1116 0.1283; 0.5877 0.1104 0.3738; 0.6675 0.1167 0.6287; 0.5891 0.1097 0.8756; 0.6069 0.3628 0.1493; 0.6470 0.3639 0.3965; 0.6153 0.3666 0.6558; 0.6431 0.3631 0.9022; 0.6612 0.6052 0.1259; 0.5974 0.6172 0.3693; 0.6560 0.6249 0.6410; 0.5973 0.6081 0.8910; 0.6061 0.8617 0.1451; 0.6439 0.8683 0.3938; 0.6128 0.8787 0.6424; 0.6469 0.8707 0.9024; 0.8983 0.1408 0.1426; 0.8355 0.1462 0.3844; 0.9185 0.1496 0.6275; 0.8425 0.1360 0.8840; 0.8540 0.3868 0.1454; 0.8937 0.3932 0.3987; 0.8610 0.3923 0.6492; 0.8912 0.3794 0.8984; 0.9092 0.6398 0.1350; 0.8381 0.6478 0.3783; 0.9055 0.6436 0.6251; 0.8434 0.6312 0.8878; 0.8510 0.8785 0.1517; 0.8946 0.8921 0.3983; 0.8583 0.8945 0.6439; 0.8863 0.8755 0.8884"}}, "notes_on_the_results": {"doubts": ["In PBEsol the band across the cation planes settled on another way than in r²SCAN+rVV10, so its top (134.4 meV per formula unit) isn't counted as this route's barrier.", "In LDA the band across the cation planes settled on another way than in r²SCAN+rVV10, so its top (136.0 meV per formula unit) isn't counted as this route's barrier."]}, "run_times": ["tighter r²SCAN+rVV10 relaxations of the phases in our DFT code, 6 runs (96 atoms): 57 to 155 s each on 8 vCPUs (AMD EPYC 9755, Intel Xeon).", "one route's r²SCAN+rVV10 relaxations and elastic bands in our DFT code, with starts and steps from PET-MAD, 3 runs (96 atoms): 993 to 1,514 s each on 8 vCPUs (AMD EPYC 9755).", "a search for paths with PET-MAD, and its r²SCAN+rVV10 saddles in our DFT code, 2 runs (96 atoms): 1,093 to 2,408 s each on 16 vCPUs (AMD EPYC 9755).", "r²SCAN+rVV10 single points in our DFT code, with a search for lower electronic states and Bader charges (96 atoms): 2,098 s on 8 vCPUs (AMD EPYC 9755).", "the phases, bands and saddle relaxed again in r²SCAN, in our DFT code, with steps from PET-MAD (96 atoms): 2,624 s on 8 vCPUs (AMD EPYC 9755).", "tighter r²SCAN relaxations of the phases in our DFT code (96 atoms): 312 s on 8 vCPUs (AMD EPYC 9755).", "r²SCAN single points in our DFT code, with a search for lower electronic states (96 atoms): 1,027 s on 8 vCPUs (AMD EPYC 9755).", "the phases, bands and saddle relaxed again in PBEsol, in our DFT code, with steps from PET-MAD (96 atoms): 3,991 s on 8 vCPUs (AMD EPYC 9755).", "tighter PBEsol relaxations of the phases in our DFT code (96 atoms): 245 s on 8 vCPUs (AMD EPYC 9755).", "PBEsol single points in our DFT code, with a search for lower electronic states (96 atoms): 585 s on 8 vCPUs (AMD EPYC 9755).", "the phases, bands and saddle relaxed again in LDA, in our DFT code, with steps from PET-MAD (96 atoms): 3,750 s on 8 vCPUs (AMD EPYC 9755).", "tighter LDA relaxations of the phases in our DFT code (96 atoms): 244 s on 8 vCPUs (AMD EPYC 9755).", "LDA single points in our DFT code, with a search for lower electronic states (96 atoms): 552 s on 8 vCPUs (AMD EPYC 9755).", "HSE06 single points in our DFT code, with a search for lower electronic states (96 atoms): 108 s on one H100.", "r²SCAN+rVV10 single points in our DFT code, with a search for lower electronic states and Berry phases (96 atoms): 2,921 s on 8 vCPUs (AMD EPYC 9755).", "r²SCAN single points in our DFT code, with a search for lower electronic states and Berry phases (96 atoms): 2,555 s on 8 vCPUs (AMD EPYC 9755).", "PBEsol single points in our DFT code, with a search for lower electronic states and Berry phases (96 atoms): 1,705 s on 8 vCPUs (AMD EPYC 9755).", "LDA single points in our DFT code, with a search for lower electronic states and Berry phases (96 atoms): 1,945 s on 8 vCPUs (AMD EPYC 9755)."]}